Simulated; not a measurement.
{"formula": "Ce3(BO3)2Cl3", "space_group": "P6_3/m", "property": "effective masses", "method": {"name": "r²SCAN+U without spin–orbit coupling or phonons, as the bare bands' conductivity masses, averaged over each edge's carriers at 300 K", "program": "The DFT code and BoltzTraP2 26.3.1"}, "notes": ["A carrier's mass is the harmonic mean over directions.", "The distance to the next band is the least at one k-point, among the states within 0.1 eV of the edge.", "A density-of-states mass is that of one band with both spins which would hold as many carriers.", "The moments are held in their order, which a real crystal may have lost at 300 K. Another order, even of nearly the same energy, can halve or double a heavy mass.", "Values are capped at 50 mₑ. A heavier mass is only rough, and the interpolation's noise can make it far too light.", "These masses can depend strongly on the U, and with the same U two codes differed by a quarter in one of our tests. Real carriers in such a crystal may hop as small polarons, which are left out.", "Coordinates of k are in the reciprocal axes of the conventional cell.", "The remaining notes are on the crystal's structure and ground state.", "In our tests on UO₂, CeO₂ and CeF₃, the gap in r²SCAN+U was about 1 to 3 eV too narrow (against the measured gaps in Chen and Kaltsoyannis, J. Phys. Chem. C 126, 11426, 2022; Lukens et al., Chemical Science, 2023; and Itoh et al., Journal of Luminescence, 2009).", "r²SCAN+U can choose the wrong magnetic order, or give one to a crystal that really has none."], "caution": "Some of these results are doubtful; see the notes after them.", "values": {"electron_mass_mₑ": "over 50", "electron_masses_by_direction_mₑ": {"in the ab plane": "over 50", "along c": "over 50"}, "electron_density_of_states_mass_mₑ": 23, "effective_density_of_conduction_states_at_300_K_per_cm3": 2.8e+21, "conduction_bottom_at": "near k = (0.33, 0.13, 0)", "distance_to_the_next_conduction_band_of_its_spin_eV": 0.0, "distance_to_the_conduction_bottom_of_the_other_spin_eV": 0.81, "hole_mass_mₑ": "over 50", "hole_masses_by_direction_mₑ": {"in the ab plane": "over 50", "along c": "over 50"}, "hole_density_of_states_mass_mₑ": 31, "effective_density_of_valence_states_at_300_K_per_cm3": 4.2e+21, "valence_top_at": "K", "distance_to_the_next_valence_band_of_its_spin_eV": 0.0, "distance_to_the_valence_top_of_the_other_spin_eV": 2.16}, "structure": {"cell": {"a": 9.243, "c": 5.812}, "sites": [["Ce", "6h", 0.0494, 0.3871, 0.25], ["B", "4f", "1/3", "2/3", 0.5142], ["O", "12i", 0.1707, 0.6314, 0.0007], ["Cl", "6h", 0.2411, 0.2045, 0.25]], "relaxed_in": "r²SCAN+U (U = 1 eV on Ce)", "starting_structure": "a measured one from the Crystallography Open Database"}, "ground_state": {"method": "r²SCAN+U", "program": "dft", "energy_above_hull_meV_per_atom": 8, "magnetic_order": "ferromagnetic", "kind_of_order_is_decided_in_this_method": false}, "notes_on_the_results": {"notes": ["Electrons, whose edge lies at a point near k = (0.33, 0.13, 0): 120 mₑ in the ab plane and 63 along c, with a harmonic mean of 92. Their density-of-states mass, that of one band with both spins which would hold as many carriers as all their valleys do, is 23.2 mₑ. At the edge's own wavevector, the next band of its spin lies 0.01 eV higher. Among the states within 0.1 eV of the edge, that vertical distance falls to zero. The other spin's edge lies about 0.81 eV higher.", "The valence band comes within 0.02 eV of its top at a point near k = (0.33, 0.13, 0) too.", "Holes, whose edge lies at K: 310 mₑ in the ab plane and 240 along c, with a harmonic mean of 280. Their band comes within 0.02 eV of that edge at a point near k = (0.33, 0.13, 0), where the gap counts as direct. Their density-of-states mass, that of one band with both spins which would hold as many carriers as all their valleys do, is 30.5 mₑ. At the edge's own wavevector, the next band of its spin lies 0.02 eV lower. Among the states within 0.1 eV of the edge, that vertical distance falls to zero. The other spin's edge lies about 2.16 eV lower.", "HSE06 puts the conduction bottom at K, so the electrons' masses may differ from these.", "The gap of these bands, 1.91 eV, is well under HSE06's, 4.54, so their edges may be other states than the real ones, or have other shapes.", "The conduction band may be cerium's 4f, which r²SCAN misplaces.", "The interpolation failed our checks on a uniform k-mesh of 175 points, so these masses are from one of 490, with any finer points near the band edges.", "The remaining notes are on the crystal's structure and ground state.", "The magnetic order is undecided, since the lowest states are too close to rank with confidence."], "on_the_method": {"known_error": "We have no test on magnets or on bands as narrow as its electrons' and holes', whose masses depend strongly on the functional and the U, and whose real carriers often hop as small polarons."}}, "run_times": {"this_property": ["r²SCAN+U single point with band energies, 9 runs (28 atoms, 112 k-points, spin-polarised): from 1.8 min (bands at 1 k-point) to 7.4 min (bands at 320 k-points) on 16 vCPUs (AMD EPYC), summing to 37 min.", "BoltzTraP2, band interpolation and Boltzmann transport, 2 runs (28 atoms, 24 bands): 7 s (20 irreducible k-points) and 8 s (88 irreducible k-points) on 4 vCPUs (Intel Xeon).", "Together these used 9.9 vCPU-hours."]}}